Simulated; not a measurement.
{"formula": "LiRaPo2", "space_group": "P4/nmm", "property": "relaxed structure and formation energy", "method": {"name": "r²SCAN+rVV10", "program": "our DFT code", "known_error": "On compounds with a large volume per atom in our tests, it missed measured formation enthalpies by 0.06 eV per atom and volumes by 1.7% on average."}, "notes": ["A learned potential took the relaxation's first steps, and DFT finished it. No distortion of lower symmetry was looked for, except any that an order of spins or orbitals brings, so the crystal may be unstable against one.", "The values with spin–orbit coupling rest on a further run, with no atom moved. All the others leave it out. In our tests on six compounds, our DFT code and VASP differed by 0.01 eV per atom on average in the coupling's effect on the formation energy.", "The hull is built from a list of measured and predicted phases of these elements, in the same method. Most of those were relaxed by a learned potential and then loosely by DFT, which in a few left the potential's cell as it was.", "Without spin–orbit coupling, which lowers free atoms of Tl, Pb, Bi and Po, the cohesive energy is too high.", "The density takes Po's mass number as 209.", "The states at the Fermi level are averaged over about 0.1 eV.", "A label such as Po1 counts that element's sites, in the structure's order.", "The formation energy is relative to bcc Li, bcc Ra and simple cubic Po.", "Our list of phases has no other structure of this formula, so none was compared.", "Nearly all the compounds of Po and Ra from which the hull is built are copies of like elements' compounds, so a missing competing phase is likelier than usual.", "Polonium and radium have no stable isotopes, so this crystal is radioactive."], "structure": {"origin_choice": 2, "cell": {"a": 4.912, "c": 11.771}, "sites": [["Li", "2a", 0.75, 0.25, 0], ["Ra", "2c", 0.25, 0.25, 0.2706], ["Po", "2b", 0.75, 0.25, 0.5], ["Po", "2c", 0.25, 0.25, 0.865]], "relaxed_in": "r²SCAN+rVV10", "before_relaxation": {"source": "a guess, made by putting other elements into another crystal's structure, with its cell estimated from like compounds, by learned potentials and a fit to DFT's volumes", "space_group": "P4/nmm", "origin_choice": 2, "cell": {"a": 4.971, "c": 12.165}, "sites": [["Li", "2a", 0.75, 0.25, 0], ["Ra", "2c", 0.25, 0.25, 0.2619], ["Po", "2b", 0.75, 0.25, 0.5], ["Po", "2c", 0.25, 0.25, 0.8706]]}}, "values": {"formation_energy_eV_per_atom": -1.231, "energy_above_hull_meV_per_atom": 23, "cohesive_energy_eV_per_atom": 3.28, "band_gap_eV": 0.0, "states_at_fermi_level_per_eV_per_atom": 0.12, "unenhanced_sommerfeld_coefficient_mJ_per_K2_per_mol_of_atoms": 0.28, "density_g_per_cm3": 7.61, "volume_Å3_per_atom": 35.5, "magnetic_order": "none", "formation_energy_with_spin_orbit_eV_per_atom": -1.162, "band_gap_with_spin_orbit_eV": 0.0, "states_at_fermi_level_with_spin_orbit_per_eV_per_atom": 0.1, "dimensions_of_bonding": 3, "is_polar": false, "nearest_neighbours_Å": {"Li–Po": 2.93, "Po–Po": 3.47, "Ra–Po": 3.65}, "neighbours": {"Li": "4 Po at 2.93 Å, 4 Li at 3.47 Å and 4 Ra at 4.02 Å [distorted cuboctahedron]", "Ra": "8 Po (4 at 3.65 and 4 at 3.82 Å) and 4 Li at 4.02 Å", "Po1": "4 Po at 3.47 Å and 4 Ra at 3.65 Å", "Po2": "4 Li at 2.93 Å and 4 Ra at 3.82 Å"}, "lowest_mixture_of_other_formulas": [{"formula": "Li2Po", "space_group": "Fm-3m", "share_of_atoms": 0.375, "formation_energy_eV_per_atom": -0.981, "structure_is_by_analogy": true}, {"formula": "RaPo", "space_group": "Fm-3m", "share_of_atoms": 0.375, "formation_energy_eV_per_atom": -1.755, "structure_is_by_analogy": true}, {"formula": "RaPo3", "space_group": "P4/mbm", "share_of_atoms": 0.25, "formation_energy_eV_per_atom": -0.913, "structure_is_by_analogy": true}], "energy_above_that_mixture_meV_per_atom": 23}, "notes_on_the_results": {"notes": ["The relaxed crystal is itself among the listed phases, one built by analogy with a form of LiBaTe₂.", "No moments survive from a start with parallel spins."]}, "run_times": {"relaxation_and_ground_state": ["The learned potential PET-MAD, first guess at the structure, which DFT may not use (8 atoms): 11 s on 4 vCPUs (AMD EPYC).", "Our DFT code, r²SCAN+rVV10 single point, 3 runs (8 atoms): from 22 s (100 k-points, light settings) to 1.7 min (32 k-points, spin-polarised) on 4 vCPUs (Intel Xeon), summing to 2.8 min.", "Our DFT code, r²SCAN+rVV10 relaxation, 2 runs (8 atoms): 33 s (294 k-points, 2 steps) and 2.9 min (128 k-points, 19 steps) on 16 vCPUs (Intel Xeon).", "Our DFT code, r²SCAN+rVV10 single point with band energies (8 atoms, 192 k-points, bands at 102 k-points): 26 s on 16 vCPUs (Intel Xeon).", "Our DFT code, r²SCAN+rVV10 single point with density of states (8 atoms, 72 k-points, 576-point k-mesh for the density of states): 64 s on 4 vCPUs (Intel Xeon).", "Our DFT code, r²SCAN+rVV10+SOC single point with density of states (8 atoms, 72 k-points, 576-point k-mesh for the density of states): 2.8 min on 16 vCPUs (Intel Xeon).", "Together these used 2.0 vCPU-hours."]}}